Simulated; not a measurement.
{"formula": "BaCuUS4", "space_group": "P2_1/m", "property": "electric field gradients and quadrupole couplings", "method": {"name": "r²SCAN", "program": "dft", "known_error": "In our tests on 74 crystals, none a known magnet or with a U, 83 quadrupole couplings lay typically 10% from the measured ones, but small ones can be far off, and in four salts with nearly degenerate d orbitals Fe's Mössbauer splittings were mostly 1.6 to 3 times too large."}, "notes": ["The gradients are for atoms at rest. Vzz is the tensor's principal value of largest size. A coupling is the size of eQVzz/h, for the isotope's tabulated quadrupole moment Q (Stone, IAEA, INDC(NDS)-0833, 2021). A site's number counts its element's sites in the structure's order.", "Spin–orbit coupling is left out, which can move the gradients at and beside U. In our tests it moved some heavy elements' by next to nothing, and Bi's in Bi₂Se₃ by over half.", "The gradients are those of the magnetic state, whose order, uneven filling of the orbitals or slight distortion can give a site a gradient or an asymmetry that the structure's symmetry forbids. Where it makes a site's atoms differ, the largest is given. An NQR line leaves out the hyperfine field of that order, which would split it.", "The remaining notes are on the crystal's structure and ground state.", "A partly filled 5f shell has several states in r²SCAN, and a calculation can end in one that is up to 0.1 eV per atom above the lowest, with another gap and another ranking of the magnetic orders.", "The ground state's moments on uranium are the spins alone, without the orbital moments that spin–orbit coupling brings. The real moments on uranium, and their order, may be quite different, or they may vanish.", "r²SCAN puts the filled 5f levels of uranium too high and the empty ones too low, which can close a gap.", "The ground state's band edges weren't searched for again with spin–orbit coupling, so its gap with that may be too wide. The ground state's two gaps alone don't show whether spin–orbit coupling has inverted the bands.", "r²SCAN can give a metal moments that are too large, or that the real one lacks, and can choose the wrong order."], "caution": "Some of these results are doubtful; see the notes after them.", "values": {"sites": {"Ba": {"Vzz_1e21_V_per_m2": 6.9, "asymmetry": 0.29, "isotope": "137Ba", "quadrupole_coupling_size_MHz": 39.4, "highest_NQR_line_MHz": 19.9}, "Cu": {"Vzz_1e21_V_per_m2": -4.68, "asymmetry": 0.86, "Vzz_axis": "along c", "isotope": "63Cu", "quadrupole_coupling_size_MHz": 24.9, "highest_NQR_line_MHz": 13.9}, "U": {"Vzz_1e21_V_per_m2": null}, "S1": {"Vzz_1e21_V_per_m2": -3.11, "asymmetry": 0.51, "isotope": "33S", "quadrupole_coupling_size_MHz": 5.22, "highest_NQR_line_MHz": 2.72}, "S2": {"Vzz_1e21_V_per_m2": 4.25, "asymmetry": 0.22, "isotope": "33S", "quadrupole_coupling_size_MHz": 7.13, "highest_NQR_line_MHz": 3.59}, "S3": {"Vzz_1e21_V_per_m2": 11.3, "asymmetry": 0.21, "isotope": "33S", "quadrupole_coupling_size_MHz": 18.9, "highest_NQR_line_MHz": 9.53}}}, "structure": {"cell": {"a": 6.659, "b": 5.87, "c": 8.6, "beta": 107.84}, "sites": [["Ba", "2e", 0.2584, 0.25, 0.0613], ["Cu", "2e", 0.7648, 0.25, 0.6788], ["U", "2e", 0.2596, 0.25, 0.5604], ["S", "2e", 0.5675, 0.25, 0.4145], ["S", "2e", 0.5662, 0.25, 0.8511], ["S", "4f", 0.0181, 0.5147, 0.7154]], "relaxed_in": "r²SCAN", "starting_structure": "a calculated one from the Alexandria database"}, "ground_state": {"method": "r²SCAN", "program": "dft", "energy_above_hull_meV_per_atom": 34, "magnetic_order": "antiferromagnetic"}, "notes_on_the_results": {"notes": ["In 10²¹ V/m², Vzz comes out as +13.0 (asymmetry 0.87) at U. That isn't given as a value, since the f shell may be partly filled, and this calculation can't be relied on for which of its orbitals are filled.", "By Löwdin's projections, Cu's d orbitals hold 9.65 electrons, and dxy + dx²−y² − (dxz + dyz)/2 − dz² is −0.08, with z along the axis of Vzz. These counts move charge from anions to cations, so they compare only between sites with like neighbours, and to about 0.03 electron. A positive imbalance makes Vzz more positive, but uneven p orbitals, which aren't counted, often outweigh it.", "At Ba, S1, S2 and S3, a coarser mesh of k-points may change the gradient by up to a quarter, or by 0.04 × 10²¹ V/m² where it is small.", "Where the asymmetry is near 1, Vzz's sign and axis say little.", "The remaining notes are on the crystal's structure and ground state.", "Against the structure on which the magnetic orders were first compared, the lowest one's relaxation strains the crystal by up to 1.4%.", "The ground state's bands, in r²SCAN, touch or overlap only slightly, and that functional can close a real gap."]}, "run_times": {"this_property": ["r²SCAN single point with electric field gradients (28 atoms, 168 k-points, spin-polarised): 23 min on 32 vCPUs (Intel Xeon).", "r²SCAN single point with electric field gradients (28 atoms, 100 k-points, spin-polarised): 28 min on 16 vCPUs (Intel Xeon).", "r²SCAN single point, with its SCF unconverged (28 atoms, 168 k-points, spin-polarised): 8.5 min on 16 vCPUs (AMD EPYC).", "r²SCAN single point (28 atoms, 168 k-points, spin-polarised): 20 min on 32 vCPUs (Intel Xeon).", "Together these used 33 vCPU-hours."]}}